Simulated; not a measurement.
{"fragment": "SiF3", "formula": "SiF3", "face": "tetragonal WSi₂(112)", "about": "Part of a network of reactions for the thermal atomic layer deposition of WSi2 on itself. The slab was cut from the crystal at rev-vdW-DF2's lattice (a = 3.226, c = 7.858 Å), and is 8.4 Å thick, with its lowest 57% of atoms held and Si outermost. In rev-vdW-DF2 it had the lowest surface energy of 19 endings of 9 low-index faces that aren't polar, each in its smallest cell, at chemical potentials midway between those of the film's equilibria with its two neighbouring solids. In rev-vdW-DF2's tests of this slab with Cl, CO and an adatom, a finer k-mesh than the energies' moved an energy of adsorption by up to 0.005 eV (0.3%), a wider cell (where the site was the same) by 0.04 eV (2.4%), and more held layers by 0.09 eV (5.5%), where the percentages are of those energies' mean size. Its outer atoms shift off their symmetric places, in patterns that lie within 0.02 eV a cell of one another. The film is taken to be this form of the crystal, though it may grow in another, or be amorphous.", "method": "Plane-wave PAW DFT. rev-vdW-DF2 made the structures and vibrations, from starts that learned potentials proposed, and r²SCAN+rVV10, optB88-vdW and RPBE are single points on those structures. optB88-vdW is close kin to rev-vdW-DF2, so their agreement shows little, and RPBE has no dispersion, so it binds large fragments too weakly. A star marks what is adsorbed. Each fragment is alone in its cell on a clean face, where a film that grows is crowded and rough. Energies are electronic, with no zero-point energy unless they say so. The slab is W24Si60, with its lowest 48 atoms held, in a cell of 1.24 nm² by 25 Å, with a dipole correction. Its k-mesh is 2×2 shifted for structures and 3×3 for energies, which are extrapolated from a Gaussian smearing of 0.2 eV. Each energy had a search for lower electronic states. rev-vdW-DF2's also tested for a magnet, and the other methods have spin only where it found one. Free molecules and solids were relaxed in rev-vdW-DF2 too, in cells and meshes of their own, and each method has one cutoff for them and the slab. Atoms count as bonded within 1.22 times the sum of their covalent radii plus 0.1 Å, and hollows of different stacking aren't told apart. Wavenumbers are with the slab held still, so by the reduced mass the stretch of a bond to one of its atoms is too low, by up to about half where that atom is much the lighter.", "search": "The learned potential PET-MAD relaxed 112 starts, which were made by docking it at random sites. It then tried 64 changes to the lowest. Another learned potential relaxed 144 more starts. DFT relaxed 5 of the proposed structures.", "known_errors": ["Against 9 binding energies of H, O and small molecules on Ru, Rh and Ir, derived from measurements, the mean absolute error was 0.33 eV (29% of the mean size) in rev-vdW-DF2, 0.49 (43%) in r²SCAN+rVV10, 0.33 (29%) in optB88-vdW and 0.29 (25%) in RPBE. In rev-vdW-DF2, all of them were too strong. RPBE's error is mostly that of NH₃ and two alkanes, which it binds too weakly or not at all. In rev-vdW-DF2, 7 differences between them of over 0.2 eV (0.61 on average) were 25% off, and 100% had the right sign. So rev-vdW-DF2 missed our pass mark (0.2 eV and 25%, with differences under 50% off and 85% right in sign). Trends between faces are barely tested. No measured case had a halogen, a precursor or a large ligand, or was on Mo or a compound.", "A random 75 early fragments were searched again, about three times as hard and from another seed. In rev-vdW-DF2 that found a state over 0.1 eV lower (3% of a mean formation energy) in 6 of them, by at most 0.8 eV. The larger ones among them had had about 50 to 65 starts on PET-MAD, where later ones have 112."], "first_starts_that_became_something_else_on_PET-MAD": {"SiF2* + F*": 15}, "formation_energy_eV": {"reaction": "3 HF(g) + SiH4(g) → SiF3* + 3.5 H2(g)", "rev-vdW-DF2": -4.65, "r²SCAN+rVV10": -4.99, "optB88-vdW": -4.85, "RPBE": -3.98, "range": "1.01 eV, 22% of their mean size (0.34 eV without RPBE)", "signs": "agree"}, "in_rev-vdW-DF2": {"bonded": "Si to 1 Si", "bonds_to_the_slab_Å": {"Si2–Si(s)": [2.33]}, "own_bonds_Å": {"F1–Si2": 1.6, "Si2–F3": 1.6, "Si2–F4": 1.6}, "bader_charge_e": -0.3, "bader_charges_e": {"F1": -0.85, "Si2": 2.25, "F3": -0.85, "F4": -0.85}, "work_function_eV": {"clean": 4.63, "with_it": 5.14}, "largest_move_of_a_slab_atom_Å": 0.09, "wavenumbers_cm-1": "17 22 27 145 150 157 293 297 434 789 893 897", "structure_Å": "F1 0.00 0.00 3.04; Si2 -1.46 -0.18 2.41; F3 -2.07 -1.51 3.07; F4 -2.34 1.04 2.95; Si(s) -1.37 -0.23 0.08"}, "run_times": ["a search for a fragment's poses with the learned potential PET-MAD (88 atoms): 540 s on 16 vCPUs (AMD EPYC).", "relaxations with a learned potential, and not DFT (88 atoms): 23 s on one shared H100.", "rev-vdW-DF2 relaxation of a slab, 6 runs (84 to 88 atoms): 26 to 175 s each on 16 vCPUs (AMD EPYC).", "rev-vdW-DF2 single point on a slab, with a search for lower electronic states, 3 runs (84 to 88 atoms): 16 to 270 s each on 16 vCPUs (AMD EPYC).", "r²SCAN+rVV10 single point on a slab, with a search for lower electronic states, 2 runs (84 to 88 atoms): 82 to 143 s each on 16 vCPUs (AMD EPYC).", "optB88-vdW single point on a slab, with a search for lower electronic states, 2 runs (84 to 88 atoms): 29 to 51 s each on 16 vCPUs (AMD EPYC).", "RPBE single point on a slab, with a search for lower electronic states, 2 runs (84 to 88 atoms): 19 to 46 s each on 16 vCPUs (AMD EPYC).", "rev-vdW-DF2 force constants of an adsorbate by finite differences in the DFT code (88 atoms): 374 s on 16 vCPUs (AMD EPYC)."]}